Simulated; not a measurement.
{"guest": "C", "face": "RhAl(110)", "about": "C in place of Rh, from the face inwards. That bears on whether it gathers at the face of a growing film of RhAl, or is buried in it. The face was cut from the crystal with a = 2.99 Å, with Al and Rh outermost.", "method": "Plane-wave PAW DFT in VASP 6.6.1, with its usual datasets at 450 eV. rev-vdW-DF2 made the structures, from the proposals of the learned potential PET-MAD. RPBE, BEEF-vdW and r²SCAN+rVV10 are single points on those, with all lengths scaled to each one's own lattice. The face is an ideal one, in a small cell with no other defect, and energies are electronic unless they say otherwise. The slab is Al36Rh36, 10.7 Å thick with its lowest 24 atoms held, in a cell of 0.76 nm² by 24.1 Å. Its k-mesh is 3×3 for structures and 4×4 shifted for energies, which are extrapolated from a Gaussian smearing of 0.2 eV, and have a dipole correction. The slab's runs have no spin, and each state was tested for a magnet from one start in rev-vdW-DF2. Against rev-vdW-DF2's, lengths are +1.1% in RPBE, +0.7% in BEEF-vdW, -0.5% in r²SCAN+rVV10. The guest is counted from CH4 less 2 H2, in the gas, and the atom that it replaces from solid Rh, which needn't be in equilibrium with this compound.", "search": "One Rh atom was replaced in each of 3 of its planes. At each site, PET-MAD relaxed 32 starts up to 1.5 Å off the site, and DFT the lowest one or two that stayed within 2.4 Å of it and left the other atoms on theirs. Any structure in which whole planes of the film had slid was set aside, even if lower, since these values are for the unfaulted film. The guest may be lower between the atoms, on top of the face, or where a neighbour has filled the site, none of which is sought here, and nor is any barrier.", "known_errors": ["Our check against measurements, mostly quoted ones, had only lone atoms in pure metals, with no halogen and only two on a lattice site. It added the interstitials' zero-point energies. For the deepest H's energy against the enthalpy of solution in the bulk, in 14 cases (H), rev-vdW-DF2 was off by a mean 0.11 eV (24% of their mean size), and by 21% in the changes between them, which met our mark. The first figure is 42% in RPBE, 52% in BEEF-vdW and 23% in r²SCAN+rVV10. For the face's state against the deepest, beside the enthalpy of segregation, in 15 cases (C, S, Si and H), rev-vdW-DF2 was off by a mean 0.29 eV (23% of their mean size), and by 56% in the changes between them, which missed our mark. The first figure is 25% in RPBE, 25% in BEEF-vdW and 30% in r²SCAN+rVV10. Those on a lattice site were off by 0.70 eV (50%) and 0.75 eV (79%), against measurements that we had marked beforehand as weak.", "In random samples, the differences between a case's states and tops moved by a mean 0.01 eV (1% of their mean size) and at most 0.10 eV, in 174 cases, with two more k-points each way in rev-vdW-DF2. Lone atoms' formation energies then moved by a mean 0.01 eV (1% of their mean size) and at most 0.14 eV, in 171 cases. The Bader charges' grid wasn't tested.", "Our DFT code, a second code with its own datasets, differed on the energies between states and tops by a mean 0.02 eV (1% of their mean size) and at most 0.14 eV, in 122 cases, and in r²SCAN+rVV10 by a mean 0.02 eV (1% of their mean size) and at most 0.15 eV, in 122 cases. It didn't repeat the formation energies.", "On lattice sites, a larger slab moved those differences in rev-vdW-DF2 by a mean 0.11 eV (13% of their mean size) and at most 0.53 eV, in 18 cases, and the formation energies by a mean 0.09 eV (5% of their mean size) and at most 0.59 eV, in 20 cases.", "Between the atoms, a larger slab moved those differences in rev-vdW-DF2 by a mean 0.08 eV (4% of their mean size) and at most 0.37 eV, in 9 cases, and the formation energies by a mean 0.05 eV (4% of their mean size) and at most 0.20 eV, in 9 cases.", "With three times the starts, on the same potential, 1 of 119 states and 1 of 15 tops were new or over 0.05 eV lower."], "sites": [{"site_under_the_outermost_atoms_Å": 0.2, "the_guest_lies": "beside or over the vacancy, rather than in it", "formation_energy_eV": {"rev-vdW-DF2": 5.11, "RPBE": 5.53, "BEEF-vdW": 5.33, "r²SCAN+rVV10": 5.59, "range": "0.48 eV, 9% of their mean size", "signs": "agree"}, "energy_over_that_at_4.3_Å_eV": {"rev-vdW-DF2": -1.4, "RPBE": -1.34, "BEEF-vdW": -1.34, "r²SCAN+rVV10": -1.6, "range": "0.26 eV, 18% of their mean size", "signs": "agree"}, "in_rev-vdW-DF2": {"move_off_the_site_Å": 1.39, "height_over_the_clean_face's_outermost_atoms_Å": 0.16, "nearest_neighbours_Å": {"Rh": [1.94], "Al": [2.05, 2.05, 2.23]}, "bader_charge_e": -1.67, "largest_move_of_a_film_atom_Å": 0.27, "it_and_its_neighbours_Å": "C 0.00 0.00 0.16; Rh -0.63 1.81 -0.14; Al 1.91 0.73 0.01; Al -1.96 -0.60 0.01; Al -0.03 0.09 -2.07"}}, {"site_under_the_outermost_atoms_Å": 2.3, "the_guest_lies": "beside or over the vacancy, rather than in it", "formation_energy_eV": {"rev-vdW-DF2": 6.15, "RPBE": 6.51, "BEEF-vdW": 6.3, "r²SCAN+rVV10": 6.79, "range": "0.64 eV, 10% of their mean size", "signs": "agree"}, "energy_over_that_at_4.3_Å_eV": {"rev-vdW-DF2": -0.36, "RPBE": -0.35, "BEEF-vdW": -0.37, "r²SCAN+rVV10": -0.4, "range": "0.05 eV, 14% of their mean size", "signs": "agree"}, "in_rev-vdW-DF2": {"move_off_the_site_Å": 1.01, "height_over_the_clean_face's_outermost_atoms_Å": -2.94, "nearest_neighbours_Å": {"Al": [2.06, 2.06, 2.06, 2.07], "Rh": [2.14]}, "bader_charge_e": -2.03, "largest_move_of_a_film_atom_Å": 0.18, "it_and_its_neighbours_Å": "C 0.00 0.00 -2.94; Al -1.19 1.08 -4.22; Al -0.24 -1.60 -4.21; Al 1.67 -0.91 -2.14; Al 0.75 1.75 -2.14; Rh 1.41 0.50 -4.46"}}, {"site_under_the_outermost_atoms_Å": 4.3, "the_guest_lies": "beside or over the vacancy, rather than in it", "formation_energy_eV": {"rev-vdW-DF2": 6.51, "RPBE": 6.86, "BEEF-vdW": 6.67, "r²SCAN+rVV10": 7.19, "range": "0.68 eV, 10% of their mean size", "signs": "agree"}, "in_rev-vdW-DF2": {"move_off_the_site_Å": 1.15, "height_over_the_clean_face's_outermost_atoms_Å": -3.5, "nearest_neighbours_Å": {"Al": [2.06, 2.06, 2.06, 2.06], "Rh": [2.09]}, "bader_charge_e": -2.0, "largest_move_of_a_film_atom_Å": 0.27, "it_and_its_neighbours_Å": "C 0.00 0.00 -3.50; Al -1.22 1.08 -2.24; Al -0.26 -1.62 -2.25; Al 1.65 -0.93 -4.32; Al 0.71 1.76 -4.32; Rh 1.42 0.51 -2.06"}}], "doubts": ["Some of these results are doubtful; see the notes after them."], "notes_on_the_results": {"doubts": ["The state at 2.3 Å isn't the lowest that was found. A structure with the guest over 2.4 Å from the site lies 1.27 eV lower, in rev-vdW-DF2 on the structures' mesh, and such structures weren't sought for themselves."]}, "run_times": ["rev-vdW-DF2 single points on a crystal at several volumes in VASP, 2 runs (1 to 2 atoms): 361 to 419 s each on 16 vCPUs (AMD EPYC).", "RPBE single points on a crystal at several volumes in VASP, 2 runs (1 to 2 atoms): 27 to 28 s each on 16 vCPUs (AMD EPYC, Intel Xeon).", "BEEF-vdW single points on a crystal at several volumes in VASP, 2 runs (1 to 2 atoms): 242 to 402 s each on 16 vCPUs (AMD EPYC, Intel Xeon).", "r²SCAN+rVV10 single points on a crystal at several volumes in VASP, 2 runs (1 to 2 atoms): 82 to 111 s each on 16 vCPUs (AMD EPYC).", "a search with the learned potential PET-MAD, 4 runs (72 atoms): 47 to 97 s each on 16 vCPUs (AMD EPYC, Intel Xeon).", "rev-vdW-DF2 relaxation of a slab in VASP, with the learned potential PET-MAD choosing the steps, 8 runs (72 atoms): 848 to 1,335 s each on 16 vCPUs (AMD EPYC, Intel Xeon).", "rev-vdW-DF2 single point on a slab in VASP, with Bader's charges by critic2, 5 runs (72 atoms): 408 to 1,082 s each on 16 vCPUs (AMD EPYC, Intel Xeon).", "RPBE, BEEF-vdW and r²SCAN+rVV10 single points on a slab in VASP, 4 runs (72 atoms): 2,094 to 3,593 s each on 16 vCPUs (AMD EPYC, Intel Xeon).", "rev-vdW-DF2 test for spin in VASP, 4 runs (72 atoms): 7,193 to 10,165 s each on 16 vCPUs (AMD EPYC, Intel Xeon).", "rev-vdW-DF2 relaxation of a molecule, and its single points in four functionals, in VASP, 2 runs (2 to 5 atoms): 132 to 153 s each on 16 vCPUs (AMD EPYC)."]}